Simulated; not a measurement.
{"material": "I4₁/amd YSi₂(001) on Fd-3m LiGa(100)", "family": "joints between two conductors", "design": {"substrate": "LiGa", "film": "YSi2", "fit": 1}, "method": "One abrupt interface between two stoichiometric slabs in vacuum, at 0 K, with the film strained to the substrate. Indices are on the axes of each space group's standard setting. Each crystal was relaxed beforehand in r²SCAN+rVV10 in VASP. The learned potential PET-MAD ranked its faces and endings, and with D3 chose the arrangement, and but for magnetic metals and some other magnets set the film's thinning and inner displacements and each slab's far face, which DFT holds as they are. r²SCAN+rVV10 in our DFT code (PAW, 480 eV, dipole correction) relaxed up to 6 Å on each side of the interface, and the same atoms of each slab alone, for up to three pairs of endings. The values are those of the pair with the highest work of separation less the cost of its two cuts, which is the potential's less what the bare slabs gain in DFT.", "check_against_measurements": {"summary": "The works were compared with published values for 30 pairs. The 6 pairs of solid elements, whose values rest on estimated surface energies, were 0.27 J/m² off (root mean square), but the 24 of a metal on a carbide, nitride or boride, mostly measured as liquid drops and then raised by 28% (the median by which the solid metals' calculated surface energies exceed their liquids' measured surface tensions), were 1.3 J/m² too high on average, and their differences hardly beat predicting none (1.15 against 1.26 J/m²). The work functions of 41 faces, nearly all of elements, were 0.31 eV off, and 0.11 eV too low on average. Works between other compounds, and the distance, are unchecked. About a fifth of the library was added after this comparison: most of its magnets, ordered alloys and semimetals, every crystal of over 24 atoms, and those with Pr, Nd or a noble gas.", "properties": {"work of separation": {"bar": "missed, with an error in a change of 1.18 J/m², against a bar of 0.45 and 1.44 for predicting no change", "least_change_taken_as_resolved": "1.45 J/m²"}, "contact potential": {"bar": "missed, with an error in a change of 0.41 eV, against a bar of 0.30 and 0.82 for predicting no change", "least_change_taken_as_resolved": "0.45 eV"}}}, "warnings": ["Nothing tests how far the two crystals would react in time, or whether this interface could be grown. Other faces, endings or oxygen contents can give very different values."], "substrate": {"formula": "LiGa", "space_group": "Fd-3m", "lattice_lengths_A": [6.139, 6.139, 6.139], "face": "(100)", "cells_in_the_ending": 1, "outer_planes_before_relaxing": "LiGa, LiGa at 1.5 Å", "on_the_relaxed_bare_face": "each element's outermost atom lies at a depth of 0.0 Å for Li and 0.5 Å for Ga", "bare_work_function_eV": 3.75}, "film": {"formula": "YSi2", "space_group": "I4_1/amd", "lattice_lengths_A": [3.953, 3.953, 14.593], "face": "(001)", "cells_in_the_ending": 1, "outer_planes_before_relaxing": "Si, Y at 1.2 Å, Si at 2.4 Å", "on_the_relaxed_bare_face": "each element's outermost atom lies at a depth of 0.0 Å for Si and 1.1 Å for Y", "note": "The lattice lengths are the unstrained crystal's, and the bare levels the strained film's.", "bare_work_function_eV": 4.54}, "fit": "5 cells of YSi₂(001) on 4 of LiGa(100), with [2-10] along [011], in 75.4 Å² and 124 atoms; the film is strained by −1.8% and −1.8% in the plane and +2.5% along its normal", "values": {"work_of_separation_J_per_m2": 1.68, "shortest_distance_across_A": 2.39, "contact_potential_eV": 0.78}, "standard_errors": {}, "definitions": {"work_of_separation_J_per_m2": "The energy to part the interface into two relaxed slabs, with the film still strained.", "shortest_distance_across_A": "The shortest distance between an atom of the substrate and one of the film.", "contact_potential_eV": "The film's work function less the substrate's, on the bare faces that join."}, "search": ["the learned potential PET-MAD, with D3's dispersion, relaxed 32 placings, and has a work of separation of 1.78 J/m² for this one", "LiGa ends, before relaxing and in one cell of its face, in LiGa, LiGa at 1.5 Å", "YSi₂ ends, before relaxing and in one cell of its face, in Si, Y at 1.2 Å, Si at 2.4 Å"], "other_endings": [], "bonding": "shortest distance across 2.39 Å (Si–Ga, the film's atom first); contacts within 1.17 times their covalent radii and 0.7 Å of both atoms' shortest: Si–Ga 10.6 per nm² at 2.39–2.62 Å, Si–Li 10.6 per nm² at 2.46–2.60 Å, Y–Ga 2.7 per nm² at 3.17 Å, Y–Li 2.7 per nm² at 3.19 Å", "structure": {"cell_A": [[8.682, 0.0, 0.0], [0.0, 8.682, 0.0], [0.0, 0.0, 40.32]], "symbols": "Li Ga Li Ga Li Ga Li Ga Li Ga Li Ga Li Ga Li Ga Li Ga Li Ga Li Ga Li Ga Li Ga Li Ga Li Ga Li Ga Li Ga Li Ga Li Ga Li Ga Li Ga Li Ga Li Ga Li Ga Li Ga Li Ga Li Ga Li Ga Li Ga Li Ga Li Ga Li Ga Si Y Si Si Y Si Si Y Si Si Y Si Si Y Si Si Y Si Si Y Si Si Y Si Si Y Si Si Y Si Si Y Si Si Y Si Si Y Si Si Y Si Si Y Si Si Y Si Si Y Si Si Y Si Si Y Si Si Y Si", "substrate_atoms": 64, "positions_from_the_learned_potential_A": [[2.18, 8.68, 7.04], [8.68, 2.17, 7.46], [2.17, 2.17, 9.0], [0.0, 0.0, 8.96], [0.0, 2.17, 10.55], [2.17, 8.68, 10.58], [0.0, 0.0, 12.11], [2.17, 2.17, 12.13], [2.17, 8.68, 13.68], [8.68, 2.17, 13.62], [2.11, 2.16, 15.26], [8.68, 0.06, 15.21], [0.07, 2.17, 17.26], [2.11, 8.62, 16.65], [0.21, 8.54, 18.46], [2.52, 3.05, 18.77], [2.18, 4.34, 7.04], [8.68, 6.51, 7.46], [2.17, 6.51, 9.0], [0.0, 4.34, 8.96], [0.0, 6.51, 10.55], [2.17, 4.34, 10.58], [0.0, 4.34, 12.11], [2.17, 6.51, 12.13], [2.18, 4.31, 13.68], [0.0, 6.51, 13.66], [2.27, 6.48, 15.16], [8.68, 4.27, 15.21], [8.68, 6.51, 16.58], [2.15, 4.41, 16.74], [8.45, 4.48, 18.46], [2.02, 6.48, 18.35], [6.52, 8.68, 7.04], [4.34, 2.17, 7.46], [6.51, 2.17, 9.0], [4.34, 0.0, 8.96], [4.34, 2.17, 10.55], [6.51, 8.68, 10.58], [4.34, 0.0, 12.11], [6.51, 2.17, 12.13], [6.49, 0.04, 13.69], [4.35, 2.17, 13.71], [6.6, 2.18, 15.31], [4.31, 8.62, 15.26], [4.34, 2.18, 16.85], [6.53, 8.61, 16.74], [3.45, 0.39, 18.68], [6.17, 1.29, 18.77], [6.52, 4.34, 7.04], [4.34, 6.51, 7.46], [6.51, 6.51, 9.0], [4.34, 4.34, 8.96], [4.34, 6.51, 10.55], [6.51, 4.34, 10.58], [4.34, 4.34, 12.11], [6.51, 6.51, 12.13], [6.51, 4.33, 13.68], [4.34, 6.51, 13.6], [6.42, 6.57, 15.14], [4.37, 4.4, 15.25], [4.34, 6.49, 17.14], [6.56, 4.43, 16.65], [5.24, 3.94, 18.69], [6.67, 6.55, 18.37], [6.08, 1.31, 33.28], [5.21, 3.91, 32.16], [6.08, 1.31, 30.98], [4.34, 2.17, 29.69], [6.94, 3.04, 28.49], [4.34, 2.17, 27.36], [5.21, 3.91, 26.05], [6.08, 1.29, 24.89], [5.17, 3.89, 23.68], [6.91, 2.98, 22.44], [4.34, 2.17, 21.17], [1.6, 1.28, 20.11], [2.6, 3.04, 33.28], [1.74, 5.65, 32.16], [2.6, 3.05, 30.98], [0.86, 3.91, 29.69], [3.47, 4.78, 28.49], [0.87, 3.91, 27.36], [1.74, 5.64, 26.05], [2.6, 3.05, 24.89], [1.72, 5.67, 23.67], [3.46, 4.77, 22.37], [0.86, 3.92, 21.37], [7.09, 3.06, 20.11], [4.34, 6.52, 33.28], [3.47, 0.44, 32.16], [4.34, 6.52, 30.98], [2.6, 7.38, 29.69], [5.21, 8.25, 28.49], [2.6, 7.38, 27.36], [3.47, 0.43, 26.05], [4.34, 6.51, 24.86], [3.51, 0.45, 23.68], [5.22, 8.24, 22.38], [2.59, 7.43, 21.29], [0.01, 6.51, 19.89], [0.87, 8.25, 33.28], [8.68, 2.18, 32.16], [0.87, 8.26, 30.98], [7.81, 0.44, 29.69], [1.73, 1.3, 28.49], [7.81, 0.43, 27.36], [0.0, 2.17, 26.05], [0.87, 8.24, 24.87], [8.68, 2.17, 23.7], [1.77, 1.35, 22.44], [7.82, 0.42, 21.36], [5.25, 8.04, 20.02], [7.81, 4.78, 33.28], [6.94, 7.39, 32.16], [7.81, 4.78, 30.98], [6.07, 5.65, 29.69], [8.68, 6.51, 28.49], [6.08, 5.64, 27.36], [6.95, 7.38, 26.05], [7.81, 4.77, 24.87], [6.96, 7.35, 23.67], [8.68, 6.51, 22.32], [6.09, 5.59, 21.29], [3.43, 4.99, 20.02]], "relaxed_positions_A": [[2.18, 8.68, 7.04], [8.68, 2.17, 7.46], [2.17, 2.17, 9.0], [0.0, 0.0, 8.96], [0.0, 2.17, 10.55], [2.17, 8.68, 10.58], [0.0, 0.0, 12.11], [2.17, 2.17, 12.13], [2.17, 8.68, 13.7], [8.68, 2.17, 13.64], [2.1, 2.18, 15.3], [8.67, 0.07, 15.24], [0.06, 2.17, 17.28], [2.11, 8.63, 16.68], [0.17, 8.54, 18.47], [2.58, 3.02, 18.79], [2.18, 4.34, 7.04], [8.68, 6.51, 7.46], [2.17, 6.51, 9.0], [0.0, 4.34, 8.96], [0.0, 6.51, 10.55], [2.17, 4.34, 10.58], [0.0, 4.34, 12.11], [2.17, 6.51, 12.13], [2.18, 4.32, 13.69], [0.0, 6.51, 13.7], [2.27, 6.47, 15.2], [8.69, 4.26, 15.24], [8.68, 6.51, 16.64], [2.17, 4.42, 16.77], [8.5, 4.48, 18.47], [2.02, 6.48, 18.4], [6.52, 8.68, 7.04], [4.34, 2.17, 7.46], [6.51, 2.17, 9.0], [4.34, 0.0, 8.96], [4.34, 2.17, 10.55], [6.51, 8.68, 10.58], [4.34, 0.0, 12.11], [6.51, 2.17, 12.13], [6.5, 0.03, 13.69], [4.35, 2.17, 13.74], [6.6, 2.16, 15.33], [4.32, 8.62, 15.27], [4.34, 2.17, 16.84], [6.51, 8.59, 16.77], [3.45, 0.4, 18.71], [6.1, 1.33, 18.78], [6.52, 4.34, 7.04], [4.34, 6.51, 7.46], [6.51, 6.51, 9.0], [4.34, 4.34, 8.96], [4.34, 6.51, 10.55], [6.51, 4.34, 10.58], [4.34, 4.34, 12.11], [6.51, 6.51, 12.13], [6.51, 4.33, 13.7], [4.34, 6.51, 13.63], [6.41, 6.56, 15.19], [4.36, 4.4, 15.27], [4.34, 6.51, 17.17], [6.57, 4.4, 16.68], [5.23, 3.94, 18.71], [6.66, 6.55, 18.41], [6.08, 1.31, 33.39], [5.21, 3.92, 32.27], [6.08, 1.31, 31.09], [4.34, 2.17, 29.8], [6.94, 3.04, 28.6], [4.34, 2.17, 27.47], [5.21, 3.91, 26.16], [6.08, 1.29, 24.97], [5.18, 3.9, 23.72], [6.92, 3.0, 22.47], [4.34, 2.17, 21.28], [1.58, 1.3, 20.11], [2.6, 3.05, 33.39], [1.74, 5.65, 32.27], [2.6, 3.05, 31.09], [0.86, 3.91, 29.8], [3.47, 4.78, 28.6], [0.87, 3.91, 27.47], [1.74, 5.64, 26.16], [2.6, 3.05, 24.97], [1.71, 5.67, 23.7], [3.47, 4.77, 22.41], [0.87, 3.92, 21.43], [7.1, 3.04, 20.12], [4.34, 6.52, 33.39], [3.47, 0.44, 32.27], [4.34, 6.52, 31.09], [2.6, 7.38, 29.8], [5.21, 8.25, 28.6], [2.6, 7.38, 27.47], [3.47, 0.44, 26.16], [4.34, 6.51, 24.92], [3.5, 0.45, 23.72], [5.21, 8.25, 22.41], [2.58, 7.42, 21.38], [0.0, 6.51, 19.93], [0.87, 8.25, 33.39], [8.68, 2.18, 32.27], [0.87, 8.26, 31.09], [7.81, 0.44, 29.8], [1.73, 1.31, 28.6], [7.81, 0.44, 27.47], [-0.0, 2.17, 26.16], [0.87, 8.24, 24.96], [8.68, 2.17, 23.74], [1.76, 1.34, 22.47], [7.81, 0.42, 21.43], [5.23, 8.03, 20.03], [7.81, 4.78, 33.39], [6.94, 7.39, 32.27], [7.81, 4.79, 31.09], [6.07, 5.65, 29.8], [8.68, 6.51, 28.6], [6.07, 5.65, 27.47], [6.95, 7.38, 26.16], [7.81, 4.78, 24.96], [6.97, 7.36, 23.7], [8.68, 6.51, 22.36], [6.1, 5.6, 21.38], [3.45, 5.0, 20.03]], "largest_force_eV_per_A": 0.015}, "run_times": ["structure search with the learned potential PET-MAD and D3 (124 atoms): 246 s on 16 vCPUs (AMD EPYC).", "r²SCAN+rVV10 relaxation of a slab in our DFT code, 3 runs (60 to 124 atoms): 31 to 189 s each on 16 vCPUs (AMD EPYC, Intel Xeon).", "r²SCAN+rVV10 single point of a slab in our DFT code, 3 runs (60 to 124 atoms): 38 to 168 s each on 16 vCPUs (Intel Xeon)."]}